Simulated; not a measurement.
{"material": "Hf0.5Zr0.5O2 with N on 9.38% of the anion sites and compensating vacancies on 4.69% of the O sites, stress-free", "wanted": "its permittivity, stiffness and piezoelectric constants", "series": ["Hf0.5Zr0.5O2 with 2n N on anion sites and n anion vacancies, in a cell of 32 formula units, stress-free: the number n changes", "Fluorite oxides with 6 N on anion sites and 3 anion vacancies, in a cell of 32 formula units, stress-free: the host changes"], "method": "Plane-wave PAW DFT in our DFT code, at 0 K, in a neutral periodic cell of 32 formula units, Hf16Zr16O55N6, with a smooth cutoff centred at 570 eV (510 in HSE06). Structures were searched with the learned potential PET-MAD, and relaxed on the forces of r²SCAN+rVV10. The cations are in one fixed quasi-random arrangement. Vacancies and guest anions are on the lowest sites that a search of each stress-free phase found. The search for the tetragonal phase leans against forms in which Hf and Zr lose their eighth bond, so such a form can lie lower. The cell's edges are relaxed and its angles held, but for the monoclinic one. Values in r²SCAN, PBEsol, LDA and HSE06 are each relaxed again in that functional, on its own lattice. Gaps are between the last filled and the first empty level on four k-points that include Γ, after a search for lower electronic states. Optical permittivities and Born charges are by perturbation theory, on k-points that our DFT code refines. The ions' harmonic response, the stiffness and the Berry phases are by finite differences on the k-point (¼, ¼, ¼), and in HSE06 on those four points.", "definitions": "Permittivities are relative and at fixed strain, stiffnesses are at fixed field, and piezoelectric constants are the proper ones. All are those of one domain, with no part from moving walls, hopping defects or a change of phase. Axes 1, 2 and 3 are x, y and z, which lie along or near each cell's a, b and c. In the polar phase a is the long axis, and c points along the polarisation as counted from the fluorite structure. The tetragonal phase has a cell like the fluorite's, and its fourfold axis is that of its largest shift, which is usually a. d33f is along c, with the plane across it clamped. A mean is a third of the trace. The effective polar frequency is that at which one vibration with all the Born charges' strength would give the ions' part of the permittivity. The shifts are means along axis 3, for a field or a strain along it, and linearity is tested only there. Coordinations are Hoppe's effective ones.", "known_errors": ["Mean errors of r²SCAN+rVV10 against measurements at room temperature, with marks that were set beforehand: monoclinic and polar fluorites' static permittivity, 17% on 4 values (mark 25%); bulk yttria-stabilised zirconia's static permittivity, 21% on 4 values (mark 20%) and 44% on 1 change with doping, which misses; doped tetragonal and cubic films' static permittivity, 41% on 6 values (mark 25%), which misses; yttria-stabilised zirconia's optical permittivity, 9% on 1 value (mark 10%).", "For HfO2 and its alloys alone, the sizes were off by these amounts: static permittivity −31 to +145% (8 values).", "For ZrO2 and its alloys alone, the sizes were off by these amounts: static permittivity −11 to +27% (6 values); optical permittivity +9% (1 value).", "Laboratories differ by up to about half on these permittivities. Stiffnesses, piezoelectric constants, strained films and uncompensated vacancies weren't checked against measurements.", "Against denser k-meshes, in one or two doped cells, the semilocal permittivities, stiffnesses and e33 moved by 0.2% at most, and the shears' e by under 2%, but the one k-point splits tetragonal HfO2's two equal principal values by up to 6%.", "In 16 polar cells VASP, along our DFT code's patterns of shifts, differed on average by 2.9% in the ions' part of ε33, 3.7% in e33 and 0.6% in C33.", "In 3 doped hafnias, the standard deviation between two or three quasi-random arrangements was 0 to 2% in the monoclinic phase's mean static permittivity, 1 to 5% in the polar one's, 18 to 39% in the tetragonal one's and 7 to 43% in e33.", "In 5 doped zirconias, the standard deviation between two or three quasi-random arrangements was 0 to 1% in the monoclinic phase's mean static permittivity, 1 to 10% in the polar one's, 2 to 7% in the tetragonal one's and 3 to 32% in e33."], "doubts": ["Some of these results are doubtful; see the notes after them."], "phases": {"polar orthorhombic (Pca2₁)": {"mean_static_permittivity": {"r²SCAN+rVV10": 24.7, "r²SCAN": 25.2, "PBEsol": 26.3, "LDA": 26.4, "HSE06": 24.3}, "static_permittivity_11_22_33": {"r²SCAN+rVV10": [21.9, 25.2, 27.0], "r²SCAN": [22.4, 26.0, 27.1], "PBEsol": [23.2, 27.1, 28.6], "LDA": [22.3, 26.1, 30.6], "HSE06": [21.6, 24.8, 26.6]}, "mean_optical_permittivity": {"r²SCAN+rVV10": 5.16, "r²SCAN": 5.14, "PBEsol": 5.63, "LDA": 5.64, "HSE06": 4.79}, "e33_C_per_m2": {"r²SCAN+rVV10": -0.79, "r²SCAN": -0.71, "PBEsol": -0.78, "LDA": -0.69, "HSE06": -0.65}, "e31_C_per_m2": {"r²SCAN+rVV10": -0.36, "r²SCAN": -0.64, "PBEsol": -0.28, "LDA": 0.59, "HSE06": -0.58}, "e32_C_per_m2": {"r²SCAN+rVV10": -0.92, "r²SCAN": -0.93, "PBEsol": -0.9, "LDA": -0.83, "HSE06": -0.89}, "e15_C_per_m2": {"r²SCAN+rVV10": 0.03, "r²SCAN": -0.03, "PBEsol": 0.03, "LDA": 0.17, "HSE06": -0.03}, "e24_C_per_m2": {"r²SCAN+rVV10": 0.6, "r²SCAN": 0.57, "PBEsol": 0.63, "LDA": 0.75, "HSE06": 0.54}, "d33_pm_per_V": {"r²SCAN+rVV10": -1.4, "r²SCAN": -1.0, "PBEsol": -1.5, "LDA": -1.7, "HSE06": -0.8}, "d31_pm_per_V": {"r²SCAN+rVV10": 0.4, "r²SCAN": -0.7, "PBEsol": 0.7, "LDA": 4.0, "HSE06": -0.6}, "d32_pm_per_V": {"r²SCAN+rVV10": -1.9, "r²SCAN": -1.7, "PBEsol": -2.0, "LDA": -2.9, "HSE06": -1.6}, "d15_pm_per_V": {"r²SCAN+rVV10": 0.6, "r²SCAN": -0.2, "PBEsol": 0.6, "LDA": 2.8, "HSE06": -0.3}, "d24_pm_per_V": {"r²SCAN+rVV10": 8.3, "r²SCAN": 8.0, "PBEsol": 9.4, "LDA": 11.7, "HSE06": 7.2}, "d33f_pm_per_V": {"r²SCAN+rVV10": -1.93, "r²SCAN": -1.76, "PBEsol": -1.98, "LDA": -1.52, "HSE06": -1.56}, "C11_C22_C33_GPa": {"r²SCAN+rVV10": [375, 418, 397], "r²SCAN": [364, 413, 395], "PBEsol": [359, 399, 380], "LDA": [373, 424, 398], "HSE06": [365, 421, 403]}, "C23_C13_C12_GPa": {"r²SCAN+rVV10": [143, 122, 153], "r²SCAN": [139, 116, 145], "PBEsol": [139, 121, 149], "LDA": [150, 131, 163], "HSE06": [139, 114, 143]}, "C44_C55_C66_GPa": {"r²SCAN+rVV10": [72, 72, 102], "r²SCAN": [72, 69, 99], "PBEsol": [67, 67, 96], "LDA": [67, 69, 101], "HSE06": [74, 69, 100]}, "Hill_bulk_and_shear_moduli_GPa": {"r²SCAN+rVV10": [224, 97], "r²SCAN": [218, 96], "PBEsol": [217, 91], "LDA": [230, 93], "HSE06": [219, 97]}, "gap_eV": {"r²SCAN+rVV10": 3.49, "r²SCAN": 3.52, "PBEsol": 3.08, "LDA": 3.07, "HSE06": 4.49}, "lattice_constants_A": {"r²SCAN+rVV10": [5.215, 5.076, 5.082], "r²SCAN": [5.23, 5.086, 5.095], "PBEsol": [5.206, 5.069, 5.074], "LDA": [5.159, 5.033, 5.035], "HSE06": [5.22, 5.08, 5.088]}, "what_explains_them_in_r²SCAN+rVV10": {"volume_per_cation_site_A3": 33.63, "density_g_per_cm3": 8.146, "by_element": {"Hf": {"coordination": 6.6, "bond_A": 2.134, "bader_charge_e": 2.7, "mean_born_charge_e": 5.2, "shift_against_O_pm_per_MV_per_cm": 0.92, "shift_against_O_pm_per_percent_of_strain": -0.7}, "Zr": {"coordination": 6.4, "bond_A": 2.141, "bader_charge_e": 2.63, "mean_born_charge_e": 5.22, "shift_against_O_pm_per_MV_per_cm": 1.08, "shift_against_O_pm_per_percent_of_strain": -0.75}, "O": {"coordination": 3.4, "bond_A": 2.137, "bader_charge_e": -1.36, "mean_born_charge_e": -2.67}, "N": {"coordination": 3.8, "bond_A": 2.146, "bader_charge_e": -1.74, "mean_born_charge_e": -3.28, "shift_against_O_pm_per_MV_per_cm": 0.59, "shift_against_O_pm_per_percent_of_strain": -0.6}}, "largest_shear_stress_that_the_held_shape_leaves_GPa": 1.2, "anions'_mean_polar_shift_A": 0.216, "vacancies'_and_guest_anions'_sites": [{"what": "N", "bonded_sites": ["Hf", "Hf", "Zr"], "nearest_vacancy_A": 3.0}, {"what": "anion vacancy", "bonded_sites": ["Zr", "Zr", "Zr"], "nearest_vacancy_A": 3.0}, {"what": "N", "bonded_sites": ["Zr", "Zr", "Zr", "Zr"], "nearest_vacancy_A": 2.5}, {"what": "N", "bonded_sites": ["Hf", "Zr", "Zr", "Zr"], "nearest_vacancy_A": 2.5}, {"what": "anion vacancy", "bonded_sites": ["Hf", "Zr", "Zr"], "nearest_vacancy_A": 3.0}, {"what": "N", "bonded_sites": ["Hf", "Hf", "Zr", "Zr"], "nearest_vacancy_A": 4.2}, {"what": "anion vacancy", "bonded_sites": ["Hf", "Hf", "Zr", "Zr"], "nearest_vacancy_A": 4.8}, {"what": "N", "bonded_sites": ["Hf", "Hf", "Zr", "Zr"], "nearest_vacancy_A": 2.5}, {"what": "N", "bonded_sites": ["Hf", "Hf", "Hf", "Hf"], "nearest_vacancy_A": 2.5}], "effective_polar_frequency_per_cm": 301, "ions'_part_of_the_permittivity_33": {"linear": 21.9, "between fields of ±1 MV/cm": 22.0}, "with_the_ions_clamped": {"e33_C_per_m2": 0.49, "C33_GPa": 441}, "ions'_part_of_e33_C_per_m2": {"linear": -1.29, "between strains of ±0.5%": -1.29}}}, "tetragonal (P4₂/nmc)": {"mean_static_permittivity": {"r²SCAN+rVV10": 35.7, "r²SCAN": 39.1, "PBEsol": 38.0, "LDA": 33.5, "HSE06": 36.5}, "static_permittivity's_principal_values": {"r²SCAN+rVV10": [22.7, 34.8, 49.6], "r²SCAN": [22.9, 38.5, 55.8], "PBEsol": [24.4, 36.9, 52.8], "LDA": [24.4, 32.8, 43.3], "HSE06": [22.6, 34.9, 52.0]}, "mean_optical_permittivity": {"r²SCAN+rVV10": 5.22, "r²SCAN": 5.19, "PBEsol": 5.7, "LDA": 5.72, "HSE06": 4.85}, "Hill_bulk_and_shear_moduli_GPa": {"r²SCAN+rVV10": [201, 78]}, "gap_eV": {"r²SCAN+rVV10": 3.91, "r²SCAN": 3.91, "PBEsol": 3.46, "LDA": 3.45, "HSE06": 4.91}, "lattice_constants_A": {"r²SCAN+rVV10": [5.133, 5.071, 5.078], "r²SCAN": [5.153, 5.083, 5.091], "PBEsol": [5.12, 5.063, 5.071], "LDA": [5.067, 5.022, 5.03], "HSE06": [5.138, 5.074, 5.082]}, "share_of_Hf_and_Zr_with_eight_bonds_of_those_that_vacancies_allow": {"r²SCAN+rVV10": 0.85, "r²SCAN": 0.85, "PBEsol": 0.85, "LDA": 0.85, "HSE06": 0.85}, "what_explains_them_in_r²SCAN+rVV10": {"volume_per_cation_site_A3": 33.05, "density_g_per_cm3": 8.29, "by_element": {"Hf": {"coordination": 6.7, "bond_A": 2.148, "bader_charge_e": 2.7, "mean_born_charge_e": 5.24, "shift_against_O_pm_per_MV_per_cm": 1.29}, "Zr": {"coordination": 6.8, "bond_A": 2.163, "bader_charge_e": 2.66, "mean_born_charge_e": 5.34, "shift_against_O_pm_per_MV_per_cm": 1.21}, "N": {"coordination": 3.9, "bond_A": 2.169, "bader_charge_e": -1.79, "mean_born_charge_e": -3.35, "shift_against_O_pm_per_MV_per_cm": 0.29}, "O": {"coordination": 3.5, "bond_A": 2.154, "bader_charge_e": -1.36, "mean_born_charge_e": -2.71}}, "largest_shear_stress_that_the_held_shape_leaves_GPa": 1.0, "anions'_mean_tetragonal_shift_along_a_b_c_A": [0.2, 0.0, 0.01], "vacancies'_and_guest_anions'_sites": [{"what": "N", "bonded_sites": ["Hf", "Zr", "Zr", "Zr"], "nearest_vacancy_A": 2.6}, {"what": "anion vacancy", "bonded_sites": ["Hf", "Hf", "Hf", "Zr"], "nearest_vacancy_A": 5.7}, {"what": "N", "bonded_sites": ["Hf", "Zr", "Zr", "Zr"], "nearest_vacancy_A": 2.6}, {"what": "anion vacancy", "bonded_sites": ["Hf", "Hf", "Zr", "Zr"], "nearest_vacancy_A": 3.2}, {"what": "N", "bonded_sites": ["Hf", "Hf", "Zr", "Zr"], "nearest_vacancy_A": 2.6}, {"what": "N", "bonded_sites": ["Hf", "Hf", "Zr", "Zr"], "nearest_vacancy_A": 2.6}, {"what": "anion vacancy", "bonded_sites": ["Hf", "Hf", "Zr", "Zr"], "nearest_vacancy_A": 3.2}, {"what": "N", "bonded_sites": ["Hf", "Hf", "Hf", "Hf"], "nearest_vacancy_A": 2.6}, {"what": "N", "bonded_sites": ["Hf", "Hf", "Hf", "Zr"], "nearest_vacancy_A": 2.6}], "effective_polar_frequency_per_cm": 243, "ions'_part_of_the_permittivity_33": {"linear": 32.1, "between fields of ±1 MV/cm": 32.3}}}, "monoclinic (P2₁/c)": {"mean_static_permittivity": {"r²SCAN+rVV10": 18.7, "r²SCAN": 19.2, "PBEsol": 19.7, "LDA": 18.6, "HSE06": 18.5}, "static_permittivity's_principal_values": {"r²SCAN+rVV10": [16.1, 19.5, 20.5], "r²SCAN": [16.5, 20.0, 21.1], "PBEsol": [16.9, 20.5, 21.6], "LDA": [16.1, 19.5, 20.4], "HSE06": [16.0, 19.1, 20.3]}, "mean_optical_permittivity": {"r²SCAN+rVV10": 4.95, "r²SCAN": 4.93, "PBEsol": 5.38, "LDA": 5.39, "HSE06": 4.6}, "Hill_bulk_and_shear_moduli_GPa": {"r²SCAN+rVV10": [209, 93]}, "gap_eV": {"r²SCAN+rVV10": 3.75, "r²SCAN": 3.75, "PBEsol": 3.33, "LDA": 3.32, "HSE06": 4.66}, "lattice_constants_A": {"r²SCAN+rVV10": [5.3, 5.157, 5.17], "r²SCAN": [5.317, 5.172, 5.179], "PBEsol": [5.291, 5.154, 5.166], "LDA": [5.246, 5.112, 5.128], "HSE06": [5.308, 5.172, 5.169]}, "what_explains_them_in_r²SCAN+rVV10": {"angles_deg": [90.0, 90.0, 99.3], "volume_per_cation_site_A3": 34.86, "density_g_per_cm3": 7.859, "by_element": {"Hf": {"coordination": 6.5, "bond_A": 2.127, "bader_charge_e": 2.69, "mean_born_charge_e": 5.15, "shift_against_O_pm_per_MV_per_cm": 0.56}, "Zr": {"coordination": 6.4, "bond_A": 2.139, "bader_charge_e": 2.62, "mean_born_charge_e": 5.1, "shift_against_O_pm_per_MV_per_cm": 0.57}, "O": {"coordination": 3.4, "bond_A": 2.134, "bader_charge_e": -1.36, "mean_born_charge_e": -2.64}, "N": {"coordination": 3.7, "bond_A": 2.129, "bader_charge_e": -1.74, "mean_born_charge_e": -3.14, "shift_against_O_pm_per_MV_per_cm": 0.02}}, "largest_shear_stress_that_the_held_shape_leaves_GPa": 2.0, "vacancies'_and_guest_anions'_sites": [{"what": "N", "bonded_sites": ["Hf", "Hf", "Zr", "Zr"], "nearest_vacancy_A": 2.5}, {"what": "anion vacancy", "bonded_sites": ["Hf", "Zr", "Zr"], "nearest_vacancy_A": 2.8}, {"what": "N", "bonded_sites": ["Hf", "Zr", "Zr", "Zr"], "nearest_vacancy_A": 3.0}, {"what": "N", "bonded_sites": ["Hf", "Zr", "Zr", "Zr"], "nearest_vacancy_A": 3.0}, {"what": "anion vacancy", "bonded_sites": ["Hf", "Zr", "Zr"], "nearest_vacancy_A": 2.8}, {"what": "N", "bonded_sites": ["Hf", "Hf", "Zr"], "nearest_vacancy_A": 2.6}, {"what": "N", "bonded_sites": ["Hf", "Hf", "Zr", "Zr"], "nearest_vacancy_A": 2.5}, {"what": "anion vacancy", "bonded_sites": ["Zr", "Zr", "Zr"], "nearest_vacancy_A": 4.8}, {"what": "N", "bonded_sites": ["Hf", "Zr", "Zr", "Zr"], "nearest_vacancy_A": 4.2}], "effective_polar_frequency_per_cm": 350, "ions'_part_of_the_permittivity_33": {"linear": 15.0, "between fields of ±1 MV/cm": 15.0}}}}, "changes": {"from": "Hf0.5Zr0.5O2, stress-free", "the polar phase's mean static permittivity": {"r²SCAN+rVV10": 1.8, "r²SCAN": 1.6, "PBEsol": 2.1, "LDA": 3.7, "HSE06": 1.6, "methods_agree_on_the_sign": "yes"}, "the polar phase's e33, in C/m²": {"r²SCAN+rVV10": 0.73, "r²SCAN": 0.66, "PBEsol": 0.66, "LDA": 0.92, "HSE06": 0.7, "methods_agree_on_the_sign": "yes"}, "the polar phase's d33 with its plane clamped, in pm/V": {"r²SCAN+rVV10": 1.95, "r²SCAN": 1.72, "PBEsol": 1.84, "LDA": 2.64, "HSE06": 1.76, "methods_agree_on_the_sign": "yes"}, "the tetragonal phase's mean static permittivity": {"r²SCAN+rVV10": -24.5, "r²SCAN": -38.2, "PBEsol": -25.4, "LDA": -12.7, "HSE06": -26.4, "methods_agree_on_the_sign": "yes"}, "the monoclinic phase's mean static permittivity": {"r²SCAN+rVV10": 0.2, "r²SCAN": 0.4, "PBEsol": 0.3, "LDA": 0.1, "HSE06": 0.4, "methods_agree_on_the_sign": "too close to tell"}}, "r²SCAN+rVV10_structure_of_the_polar_phase": {"cell_A": [[10.43, 0.0, 0.0], [0.0, 10.152, 0.0], [0.0, 0.0, 10.164]], "fractional_positions": {"Hf": "0.9764 0.9968 0.0087; 0.9864 0.9939 0.5033; 0.0189 0.7607 0.2524; 0.9820 0.4912 0.5006; 0.0199 0.2541 0.7515; 0.7397 0.7546 0.5099; 0.7316 0.2570 0.5032; 0.4958 0.7651 0.7382; 0.5179 0.7585 0.2509; 0.4866 0.4899 0.0084; 0.4917 0.4916 0.5026; 0.5180 0.2596 0.7557; 0.2619 0.9899 0.2401; 0.2342 0.7507 0.0046; 0.2376 0.7677 0.5004; 0.2378 0.2567 0.0038", "Zr": "0.0001 0.7405 0.7172; 0.9905 0.4824 0.0020; 0.0112 0.2622 0.2464; 0.7649 0.9908 0.7512; 0.7656 0.9872 0.2587; 0.7392 0.7670 0.9977; 0.7710 0.4783 0.7493; 0.7540 0.4809 0.2681; 0.7383 0.2633 0.0063; 0.4884 0.9897 0.9960; 0.4931 0.0008 0.4881; 0.5157 0.2594 0.2530; 0.2658 0.0048 0.7297; 0.2689 0.4960 0.7523; 0.2642 0.4952 0.2550; 0.2328 0.2634 0.4946", "O": "0.8867 0.8572 0.8739; 0.8771 0.8673 0.6217; 0.8700 0.8550 0.3798; 0.8763 0.8482 0.1284; 0.8322 0.5993 0.9135; 0.9240 0.5960 0.3331; 0.8777 0.3506 0.8686; 0.8839 0.3542 0.6260; 0.8689 0.3515 0.3825; 0.9386 0.0883 0.8255; 0.8206 0.0931 0.5742; 0.9347 0.0903 0.3215; 0.8199 0.0913 0.0807; 0.6328 0.8927 0.6188; 0.6181 0.8856 0.3748; 0.6319 0.8964 0.1281; 0.5903 0.6429 0.6062; 0.6792 0.6556 0.3404; 0.5986 0.6432 0.0840; 0.6182 0.3996 0.8804; 0.6362 0.3881 0.6330; 0.6298 0.3912 0.1282; 0.6868 0.1611 0.8241; 0.5675 0.1592 0.5811; 0.6767 0.1461 0.3353; 0.5726 0.1573 0.0706; 0.3363 0.8604 0.8636; 0.3879 0.8700 0.6114; 0.3674 0.8574 0.3651; 0.3895 0.8493 0.1152; 0.4340 0.6030 0.8410; 0.3352 0.6140 0.5954; 0.4324 0.5973 0.3340; 0.3259 0.5943 0.0822; 0.3692 0.3596 0.8775; 0.3868 0.3646 0.6291; 0.3651 0.3632 0.3788; 0.3843 0.3569 0.1271; 0.4392 0.0898 0.8188; 0.3223 0.0997 0.5616; 0.4311 0.0897 0.3146; 0.3224 0.0919 0.0698; 0.1194 0.8986 0.3745; 0.1496 0.6553 0.8366; 0.0895 0.6467 0.5606; 0.1840 0.6639 0.3225; 0.0603 0.6461 0.0876; 0.1203 0.3914 0.8739; 0.1362 0.3965 0.6265; 0.1146 0.3972 0.3740; 0.1412 0.3912 0.1256; 0.1842 0.1559 0.8270; 0.0718 0.1595 0.5752; 0.1841 0.1610 0.3165; 0.0657 0.1664 0.0655", "N": "0.8532 0.6136 0.6228; 0.8778 0.3776 0.1261; 0.6194 0.8615 0.8693; 0.6164 0.3879 0.3823; 0.1259 0.8863 0.6411; 0.1300 0.8935 0.1030"}}, "notes_on_the_results": {"doubts": ["In LDA and HSE06 the polar cell lies 25 to 26% of the way from the pure phase to the tetragonal phase, so its piezoelectric constants can be far from an undistorted one's.", "Of two searches for the stress-free polar phase, before any neutral vacancy was added, the less distorted cell was kept, which lay 23% of the way to another phase or variant. The other, at 37%, was 21 meV per formula unit lower in r²SCAN+rVV10."]}, "run_times": ["one phase's search with PET-MAD, and its r²SCAN+rVV10 relaxations in our DFT code, 6 runs (93 atoms): 1,336 to 14,985 s each on 8 vCPUs (AMD EPYC).", "r²SCAN+rVV10 relaxations and responses to fields and strains, for 3 phases, in our DFT code (93 atoms): 3,696 s on 16 vCPUs (AMD EPYC).", "the phases relaxed again in r²SCAN, in our DFT code, with steps from PET-MAD (93 atoms): 199 s on 8 vCPUs (AMD EPYC).", "r²SCAN relaxations and responses to fields and strains, for 3 phases, in our DFT code (93 atoms): 1,639 s on 16 vCPUs (AMD EPYC).", "the phases relaxed again in PBEsol, in our DFT code, with steps from PET-MAD (93 atoms): 186 s on 8 vCPUs (AMD EPYC).", "PBEsol relaxations and responses to fields and strains, for 3 phases, in our DFT code (93 atoms): 1,571 s on 16 vCPUs (AMD EPYC).", "the phases relaxed again in LDA, in our DFT code, with steps from PET-MAD (93 atoms): 156 s on 8 vCPUs (AMD EPYC).", "LDA relaxations and responses to fields and strains, for 3 phases, in our DFT code (93 atoms): 1,259 s on 16 vCPUs (AMD EPYC).", "HSE06 relaxations and responses to fields and strains, for 3 phases, in our DFT code (93 atoms): 485 s on one H200."]}